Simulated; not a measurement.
{"formula": "Gd2AlSiI2", "space_group": "P3m1", "property": "Bader charges", "method": {"name": "r²SCAN+rVV10, with Bader's analysis of the density", "program": "our DFT code", "known_error": "In our tests on over 100 crystals, our DFT code's and VASP's mean charges of an element differed by 0.01 e in the median, and by about 0.3 e at most, in perchlorates, where our DFT code's match a calculation with all the electrons."}, "notes": ["A Bader charge is not an oxidation state: in a salt it's usually smaller, and in an alloy it also counts how the atoms share the space.", "Our own script averages the atoms' charges, and gives any maximum of the density on a bond between two like atoms of a non-metal or metalloid to those atoms.", "Electrons between the atoms, as in an electride, count as an atom's unless the density has a maximum there.", "The values leave out spin–orbit coupling.", "The remaining notes are on the crystal's structure and ground state.", "Without a U, r²SCAN+rVV10 can turn an insulating oxide or halide with moments into a metal."], "caution": "The crystal's structure or ground state is in some doubt; see the notes after the results.", "values": {"mean_charges_e": {"Gd": 1.52, "Al": 0.91, "Si": -2.6, "I": -0.68}, "mean_basin_volumes_Å3": {"Gd": 19.1, "Al": 13.6, "Si": 31.2, "I": 44.7}}, "structure": {"cell": {"a": 4.152, "c": 11.549}, "sites": [["Gd", "1a", 0, 0, 0], ["Gd", "1a", 0, 0, 0.3498], ["Al", "1b", "1/3", "2/3", 0.1617], ["Si", "1c", "2/3", "1/3", 0.1901], ["I", "1b", "1/3", "2/3", 0.5264], ["I", "1c", "2/3", "1/3", 0.8237]], "relaxed_in": "r²SCAN+rVV10", "starting_structure": "a calculated one from the Open Quantum Materials Database"}, "ground_state": {"method": "r²SCAN+rVV10", "program": "our DFT code", "energy_above_hull_meV_per_atom": 0, "magnetic_order": "antiferromagnetic"}, "notes_on_the_results": {"notes": ["The remaining notes are on the crystal's structure and ground state.", "r²SCAN+rVV10 can choose the wrong magnetic order in a metal."]}, "run_times": {"this_property": ["Our DFT code, r²SCAN+rVV10 single point with Bader charges (12 atoms, 288 k-points, spin-polarised): 81 s on 16 vCPUs (AMD EPYC)."]}}